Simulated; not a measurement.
{"formula": "NbCuAl", "space_group": "I4mm", "property": "orbital make-up of the electronic states", "method": {"name": "r²SCAN, with Löwdin's projections of the states", "program": "our DFT code", "known_error": "In our tests on 61 crystals, our DFT code and VASP agreed within 0.05 eV on a centre and 1 point on a share nine times in ten, but another choice of orbitals often changes a share by 10 to 60% of itself, and typically moves a centre by 0.1 eV, or by 0.3 for an early metal's d and 0.7 for a metal's p."}, "notes": ["Our DFT code projects the states on free atoms' orbitals, made orthogonal by Löwdin's method, and our own script averages over energy, so counts and shares are approximate.", "A shell's centre is the mean energy of the middle 80% of its filled states, over all its element's atoms, and its marks are the means around their 10% and 90% points. Its count includes its share of the bonds, so a formally empty shell has one too.", "Energies are from the Fermi level, and states are counted down to −12 eV, or −17 for Nb 4d and Al 3p. A shell may have gaps between its marks, so its centre is a mean and needn't be a level. Weight in a distant band can pull a mark far out, and the centre too.", "Densities of states are of both spins, and are converged to about 5%, except beside narrow peaks and in dips. Those at the Fermi level are averaged over about 0.1 eV, so beside a steep edge they take in its tail.", "The rest of the states lies in shells that aren't named, such as most elements' outer s, or in no orbital, as between the atoms. Most metals' empty p shells aren't projected on, so their neighbours' counts and shares take in part of that weight."], "values": {"filled_shells": {"Nb 4d": {"electrons_per_atom": 4.4, "centre_eV": -2.28, "lower_mark_eV": -4.9, "upper_mark_eV": -0.6}, "Cu 3d": {"electrons_per_atom": 9.7, "centre_eV": -3.89, "lower_mark_eV": -4.8, "upper_mark_eV": -2.7}, "Al 3p": {"electrons_per_atom": 2.4, "centre_eV": -3.94, "lower_mark_eV": -7.7, "upper_mark_eV": -1.2}}, "states_at_the_fermi_level_per_eV_per_atom": 0.42, "mean_states_per_eV_per_atom_in_ranges_from_the_fermi_level": {"−1.5 to 0 eV": 0.56, "−0.3 to 0 eV": 0.36, "0 to 0.3 eV": 0.45, "0 to 1.5 eV": 0.45}, "shares_at_the_fermi_level_percent": {"Nb 4d": 69, "Al 3p": 14, "Cu 3d": 7, "the rest": 10}, "states_at_the_fermi_level_per_eV_per_atom_of_its_element": {"Nb 4d": 0.86, "Cu 3d": 0.092, "Al 3p": 0.17}}, "structure": {"cell": {"a": 2.882, "c": 10.606}, "sites": [["Nb", "2a", 0, 0, 0], ["Cu", "2a", 0, 0, 0.324], ["Al", "2a", 0, 0, 0.6866]], "relaxed_in": "r²SCAN", "starting_structure": "a calculated one from the Alexandria database"}, "ground_state": {"method": "r²SCAN", "program": "our DFT code", "energy_above_hull_meV_per_atom": 106, "magnetic_order": "none"}, "notes_on_the_results": {"notes": ["Within 1.5 eV of the Fermi level the density of states, per eV and atom and averaged over about 0.1 eV, is highest (0.98) at −1.25 eV. It stays above half of that from −2.58 to −0.88 eV, which reaches beyond those 1.5 eV. Within 1.5 eV of the Fermi level it is lowest (0.30) at +0.70 eV.", "The remaining notes are on the crystal's structure and ground state.", "The crystal lies 106 meV per atom above another structure of this formula, one from our own calculations in space group Cmcm."]}, "run_times": {"this_property": ["Our DFT code, r²SCAN single point with density of states (3 atoms, 13×13×13 k-mesh, 24×24×24 k-mesh for the density of states): 85 s on 4 vCPUs (Intel Xeon)."]}}